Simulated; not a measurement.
{"formula": "Zr6InBi2", "space_group": "P-62m", "property": "orbital make-up of the electronic states", "method": {"name": "r²SCAN, with Löwdin's projections of the states", "program": "our DFT code", "known_error": "In our tests on 61 crystals, our DFT code and VASP agreed within 0.05 eV on a centre and 1 point on a share nine times in ten, but another choice of orbitals often changes a share by 10 to 60% of itself, and typically moves a centre by 0.1 eV, or by 0.3 for an early metal's d and 0.7 for a metal's p."}, "notes": ["Our DFT code projects the states on free atoms' orbitals, made orthogonal by Löwdin's method, and our own script averages over energy, so counts and shares are approximate.", "A shell's centre is the mean energy of the middle 80% of its filled states, over all its element's atoms, and its marks are the means around their 10% and 90% points. Its count includes its share of the bonds, so a formally empty shell has one too.", "Energies are from the Fermi level, and states are counted down to −17 eV. A shell may have gaps between its marks, so its centre is a mean and needn't be a level. Weight in a distant band can pull a mark far out, and the centre too.", "Densities of states are of both spins, and are converged to about 5%, except beside narrow peaks and in dips. Those at the Fermi level are averaged over about 0.1 eV, so beside a steep edge they take in its tail.", "The rest of the states lies in shells that aren't named, such as most elements' outer s, or in no orbital, as between the atoms. Most metals' empty p shells aren't projected on, so their neighbours' counts and shares take in part of that weight.", "These states are calculated without spin–orbit coupling, which would split Bi 6p and In 5p."], "structure": {"cell": {"a": 7.809, "c": 4.044}, "sites": [["Zr", "3f", 0.4031, 0, 0], ["Zr", "3g", 0.7492, 0, 0.5], ["In", "1a", 0, 0, 0], ["Bi", "2d", "1/3", "2/3", 0.5]], "relaxed_in": "r²SCAN", "starting_structure": "a calculated one from the Open Quantum Materials Database"}, "values": {"filled_shells": {"Zr 4d": {"electrons_per_atom": 3.1, "centre_eV": -1.51, "lower_mark_eV": -4.5, "upper_mark_eV": -0.4}, "In 5s": {"electrons_per_atom": 1.1, "centre_eV": -6.23, "lower_mark_eV": -6.9, "upper_mark_eV": -3.7}, "In 5p": {"electrons_per_atom": 2.5, "centre_eV": -2.06, "lower_mark_eV": -3.9, "upper_mark_eV": -0.9}, "Bi 6s": {"electrons_per_atom": 1.6, "centre_eV": -11.78, "lower_mark_eV": -12.2, "upper_mark_eV": -10.5}, "Bi 6p": {"electrons_per_atom": 3.6, "centre_eV": -3.52, "lower_mark_eV": -4.7, "upper_mark_eV": -1.8}}, "states_at_the_fermi_level_per_eV_per_atom": 0.34, "mean_states_per_eV_per_atom_in_ranges_from_the_fermi_level": {"−1.5 to 0 eV": 1.0, "−0.3 to 0 eV": 0.46, "0 to 0.3 eV": 0.32, "0 to 1.5 eV": 0.74}, "shares_at_the_fermi_level_percent": {"Zr 4d": 88, "Bi 6p": 5, "In 5p": 2, "the rest": 4}, "states_at_the_fermi_level_per_eV_per_atom_of_its_element": {"Zr 4d": 0.45, "In 5s": 0.008, "In 5p": 0.064, "Bi 6s": 0.002, "Bi 6p": 0.074}}, "ground_state": {"method": "r²SCAN", "program": "our DFT code", "energy_above_hull_meV_per_atom": 13, "magnetic_order": "none"}, "notes_on_the_results": {"notes": ["Within 1.5 eV of the Fermi level the density of states, per eV and atom and averaged over about 0.1 eV, is highest (1.94) at −0.85 eV. It stays above half of that from −1.18 to −0.53 eV. Within 1.5 eV of the Fermi level it is lowest (0.16) at the lower end of that range."]}, "run_times": {"this_property": ["Our DFT code, r²SCAN single point with density of states (9 atoms, 324 k-points, 1,600-point k-mesh for the density of states): 33 s on 16 vCPUs (AMD EPYC)."]}}